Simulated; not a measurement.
{"formula": "K3OI", "space_group": "Pm-3m", "property": "Bader charges", "method": {"name": "r²SCAN+rVV10, with Bader's analysis of the density", "program": "our DFT code", "known_error": "In our tests on over 100 crystals, our DFT code's and VASP's mean charges of an element differed by 0.01 e in the median, and by about 0.3 e at most, in perchlorates, where our DFT code's match a calculation with all the electrons."}, "notes": ["A Bader charge is not an oxidation state: in a salt it's usually smaller, and in an alloy it also counts how the atoms share the space.", "Our own script averages the atoms' charges, and gives any maximum of the density on a bond between two like atoms of a non-metal or metalloid to those atoms.", "The values leave out spin–orbit coupling.", "The remaining notes are on the crystal's structure and ground state.", "The gap in r²SCAN+rVV10 is typically 20 to 30% too narrow, by our tests."], "caution": "The crystal's structure or ground state is in some doubt; see the notes after the results.", "values": {"mean_charges_e": {"K": 0.78, "O": -1.53, "I": -0.82}, "mean_basin_volumes_Å3": {"K": 21.9, "O": 21.8, "I": 57.2}}, "structure": {"cell": {"a": 5.25}, "sites": [["K", "3c", 0, 0.5, 0.5], ["O", "1b", 0.5, 0.5, 0.5], ["I", "1a", 0, 0, 0]], "relaxed_in": "r²SCAN+rVV10", "starting_structure": "a measured one from the Crystallography Open Database"}, "ground_state": {"method": "r²SCAN+rVV10", "program": "our DFT code", "energy_above_hull_meV_per_atom": 0, "magnetic_order": "none"}, "notes_on_the_results": {"notes": ["The remaining notes are on the crystal's structure and ground state.", "Learned potentials relaxed some other structures of this formula and put them higher, and DFT didn't calculate them, so one may still be lower."]}, "run_times": {"this_property": ["Our DFT code, r²SCAN+rVV10 single point with Bader charges (5 atoms, 256 k-points): 6 s on 4 vCPUs (AMD EPYC)."]}}